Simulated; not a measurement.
{"formula": "Y4CuGa3", "space_group": "P4/mmm", "property": "Bader charges", "method": {"name": "r²SCAN, with Bader's analysis of the density", "program": "our DFT code", "known_error": "In our tests on over 100 crystals, our DFT code's and VASP's mean charges of an element differed by 0.01 e in the median, and by about 0.3 e at most, in perchlorates, where our DFT code's match a calculation with all the electrons."}, "notes": ["Sites are numbered by element in the order of the structure's list, and are given only where an element's atoms differ by 0.05 e or more.", "A Bader charge is not an oxidation state: in a salt it's usually smaller, and in an alloy it also counts how the atoms share the space.", "Our own script averages the atoms' charges, and gives any maximum of the density on a bond between two like atoms of a non-metal or metalloid to those atoms.", "Electrons between the atoms, as in an electride, count as an atom's unless the density has a maximum there."], "values": {"mean_charges_e": {"Y": 1.49, "Cu": -1.26, "Ga": -1.56}, "charges_of_unlike_sites_e": {"Ga1": -1.56, "Ga2": -1.65, "Ga3": -1.48}, "mean_basin_volumes_Å3": {"Y": 17.1, "Cu": 24.4, "Ga": 28.6}}, "structure": {"cell": {"a": 5, "c": 7.144}, "sites": [["Y", "4i", 0, 0.5, 0.2465], ["Cu", "1a", 0, 0, 0], ["Ga", "1b", 0, 0, 0.5], ["Ga", "1c", 0.5, 0.5, 0], ["Ga", "1d", 0.5, 0.5, 0.5]], "relaxed_in": "r²SCAN", "starting_structure": "a calculated one from the Alexandria database"}, "ground_state": {"method": "r²SCAN", "program": "our DFT code", "energy_above_hull_meV_per_atom": 81, "magnetic_order": "none"}, "run_times": {"this_property": ["Our DFT code, r²SCAN single point with Bader charges (8 atoms, 490 k-points): 15 s on 4 vCPUs (Intel Xeon)."]}}